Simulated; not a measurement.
{"formula": "La2Pt3CuSb4", "space_group": "P-4m2", "property": "electric field gradients and quadrupole couplings", "method": {"name": "r²SCAN", "program": "dft", "known_error": "These runs use's own PAW data, which differ from the ground state's."}, "notes": ["The gradients are for atoms at rest. Vzz is the tensor's principal value of largest size. A coupling is the size of eQVzz/h, for the isotope's tabulated quadrupole moment Q (Stone, IAEA, INDC(NDS)-0833, 2021). A site's number counts its element's sites in the structure's order.", "Spin–orbit coupling is left out, which can move the gradients at and beside Pt and Sb. In our tests it moved some heavy elements' by next to nothing, and Bi's in Bi₂Se₃ by over half."], "caution": "Some of these results are doubtful; see the notes after them.", "structure": {"cell": {"a": 4.673, "c": 10.437}, "sites": [["La", "2g", 0, 0.5, 0.2377], ["Pt", "1a", 0, 0, 0], ["Pt", "2g", 0, 0.5, 0.6242], ["Cu", "1b", 0.5, 0.5, 0], ["Sb", "1c", 0.5, 0.5, 0.5], ["Sb", "1d", 0, 0, 0.5], ["Sb", "2g", 0, 0.5, 0.8752]], "relaxed_in": "r²SCAN", "starting_structure": "a calculated one from the Alexandria database"}, "values": {"sites": {"La": {"Vzz_1e21_V_per_m2": -2.32, "asymmetry": 0.6, "isotope": "139La", "quadrupole_coupling_size_MHz": 11.6, "highest_NQR_line_MHz": 2.39}, "Pt1": {"Vzz_1e21_V_per_m2": -8.53, "asymmetry": 0.0, "Vzz_axis": "along c"}, "Pt2": {"Vzz_1e21_V_per_m2": -4.8, "asymmetry": 0.7, "Vzz_axis": "along c (towards a neighbouring Sb)"}, "Cu": {"Vzz_1e21_V_per_m2": -1.85, "asymmetry": 0.0, "isotope": "63Cu", "quadrupole_coupling_size_MHz": 9.83, "highest_NQR_line_MHz": 4.92}, "Sb1": {"Vzz_1e21_V_per_m2": -15.2, "asymmetry": 0.0, "isotope": "121Sb", "quadrupole_coupling_size_MHz": 199, "highest_NQR_line_MHz": 59.8}, "Sb2": {"Vzz_1e21_V_per_m2": -14.6, "asymmetry": 0.0, "isotope": "121Sb", "quadrupole_coupling_size_MHz": 192, "highest_NQR_line_MHz": 57.6}, "Sb3": {"Vzz_1e21_V_per_m2": 0.66, "asymmetry": 0.66, "isotope": "121Sb", "quadrupole_coupling_size_MHz": 8.72, "highest_NQR_line_MHz": 2.44}}}, "ground_state": {"method": "r²SCAN", "program": "dft", "energy_above_hull_meV_per_atom": 66, "magnetic_order": "none"}, "notes_on_the_results": {"notes": ["By Löwdin's projections in the DFT code, Pt1's d orbitals hold 9.13 electrons, and dxy + dx²−y² − (dxz + dyz)/2 − dz² is +0.02, with z along the axis of Vzz; Pt2's d orbitals hold 9.08 electrons, and dxy + dx²−y² − (dxz + dyz)/2 − dz² is −0.02, with z along the axis of Vzz. These counts move charge from anions to cations, so they compare only between sites with like neighbours, and to about 0.03 electron. A positive imbalance makes Vzz more positive, but uneven p orbitals, which aren't counted, often outweigh it.", "The gradient at Pt1 and Pt2 is what is left of large parts that cancel.", "At La, Cu, Sb1, Sb2 and Sb3, a coarser mesh of k-points may change the gradient by up to a quarter, or by 0.04 × 10²¹ V/m² where it is small.", "We haven't compared a gradient at Pt1 and Pt2 with measurement, so the known error doesn't cover it."]}, "run_times": {"this_property": ["r²SCAN single point with electric field gradients (10 atoms, 1,690 k-points): 3.1 min on 4 vCPUs (Intel Xeon).", "r²SCAN single point with electric field gradients on a coarser k-mesh as a check (10 atoms, 784 k-points): 1.9 min on 4 vCPUs (Intel Xeon).", "r²SCAN single point (10 atoms, 384 k-points): 52 s on 4 vCPUs (AMD EPYC).", "Together these used 23 vCPU-minutes."]}}